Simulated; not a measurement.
{"formula": "Rb2K3BaBr6", "space_group": "C2/m", "property": "electric field gradients and quadrupole couplings", "method": {"name": "r²SCAN+rVV10", "program": "dft", "known_error": "In our tests on 74 crystals, 83 quadrupole couplings of various elements lay typically 10% from the measured ones, and within 25% four times in five, though small ones can be far off."}, "notes": ["The gradients are for atoms at rest. Vzz is the tensor's principal value of largest size. A coupling is the size of eQVzz/h, for the isotope's tabulated quadrupole moment Q (Stone, IAEA, INDC(NDS)-0833, 2021). A site's number counts its element's sites in the structure's order."], "caution": "Some of these results are doubtful; see the notes after them.", "values": {"sites": {"Rb": {"Vzz_1e21_V_per_m2": 1.68, "asymmetry": 0.88, "isotope": "87Rb", "quadrupole_coupling_size_MHz": 5.43, "highest_NQR_line_MHz": 3.05}, "K1": {"Vzz_1e21_V_per_m2": -0.43, "asymmetry": 0.36, "isotope": "39K", "quadrupole_coupling_size_MHz": 0.624, "highest_NQR_line_MHz": 0.319}, "K2": {"Vzz_1e21_V_per_m2": -0.49, "asymmetry": 0.91, "isotope": "39K", "quadrupole_coupling_size_MHz": 0.721, "highest_NQR_line_MHz": 0.407}, "Ba": {"Vzz_1e21_V_per_m2": -1.82, "asymmetry": 0.39, "isotope": "137Ba", "quadrupole_coupling_size_MHz": 10.4, "highest_NQR_line_MHz": 5.31}, "Br1": {"Vzz_1e21_V_per_m2": -2.41, "asymmetry": 0.88, "Vzz_axis": "along b", "isotope": "79Br", "quadrupole_coupling_size_MHz": 18.0, "highest_NQR_line_MHz": 10.1}, "Br2": {"Vzz_1e21_V_per_m2": -1.34, "asymmetry": 0.76, "Vzz_axis": "along b", "isotope": "79Br", "quadrupole_coupling_size_MHz": 9.99, "highest_NQR_line_MHz": 5.45}, "Br3": {"Vzz_1e21_V_per_m2": -1.18, "asymmetry": 0.93, "Vzz_axis": "along its bonds to K and Rb", "isotope": "79Br", "quadrupole_coupling_size_MHz": 8.84, "highest_NQR_line_MHz": 5.02}}}, "structure": {"cell": {"a": 20.646, "b": 4.523, "c": 9.844, "beta": 103.94}, "sites": [["Rb", "4i", 0.3333, 0, 0.1639], ["K", "2a", 0, 0, 0], ["K", "4i", 0.3318, 0, 0.6679], ["Ba", "2c", 0, 0, 0.5], ["Br", "4i", 0.1643, 0, 0.5727], ["Br", "4i", 0.1639, 0, 0.0923], ["Br", "4i", 0.4963, 0, 0.7553]], "relaxed_in": "r²SCAN+rVV10", "starting_structure": "a calculated one from the Alexandria database"}, "ground_state": {"method": "r²SCAN+rVV10", "program": "dft", "energy_above_hull_meV_per_atom": 59, "magnetic_order": "none"}, "notes_on_the_results": {"notes": ["By Löwdin's projections, Br1's p orbital along the axis of Vzz holds 1.91 electrons, and the two across it 1.89 each on average; Br2's p orbital along the axis of Vzz holds 1.93 electrons, and the two across it 1.93 each on average; Br3's p orbital along the axis of Vzz holds 1.90 electrons, and the two across it 1.86 each on average. These counts move charge from anions to cations, so they compare only between sites with like neighbours, and to about 0.03 electron. In our tests an imbalance of under 0.2 electron followed the gradient poorly.", "At Rb, K1, K2 and Ba, a coarser mesh of k-points may change the gradient by up to a quarter, or by 0.04 × 10²¹ V/m² where it is small.", "Where the asymmetry is near 1, Vzz's sign and axis say little.", "The remaining notes are on the crystal's structure and ground state.", "The ground state's Fermi level lies about 0.7 eV above a gap of about 4.7 eV, with 1 electron between them for every 12 atoms."]}, "run_times": {"this_property": ["r²SCAN+rVV10 single point with electric field gradients, 2 runs (12 atoms): 19 s (225 k-points) and 42 s (525 k-points) on 16 vCPUs (Intel Xeon).", "r²SCAN+rVV10 single point (12 atoms, 225 k-points): 20 s on 16 vCPUs (Intel Xeon).", "Together these used 22 vCPU-minutes."]}}